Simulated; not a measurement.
{"formula": "C12H12BiCl3N2", "space_group": "P-1", "property": "refractive index and optical absorption", "method": {"name": "r²SCAN with spin–orbit coupling, by independent particles, with the shift that would give HSE06's gap without the coupling, and without excitons, local fields or phonons", "program": "dft", "known_error": "In our tests it missed 15 measured gaps of compounds of Tl, Pb or Bi by 0.4 eV on average, mostly too low, and eight refractive indices were 4% too high."}, "notes": ["Each transition is smeared by 0.1 eV, which limits how well an onset is placed.", "Local fields would lower the index and the absorption most for light polarised perpendicular to its chains.", "The remaining notes are on the crystal's structure and ground state.", "Without spin–orbit coupling, the gap in r²SCAN+rVV10 of a compound of Pb, Bi or Po can be far wider than the real one, as it is in PbTe and Bi₂Te₃.", "With spin–orbit coupling a gap in r²SCAN+rVV10 is usually too narrow, so it needn't be nearer the real one than the gap without."], "values": {"refractive_index_at_long_wavelengths": 1.85, "electronic_permittivity": 3.41, "refractive_index_at_589_nm": 1.9, "refractive_index_at_589_nm_by_polarisation": {"at 37° from c": 1.77, "at 38° from b": 1.95, "at 57° from a": 1.98}, "birefringence_at_long_wavelengths": 0.193, "birefringence_at_589_nm": 0.211, "abbe_number": 20, "onset_of_direct_absorption_at_1_per_μm_eV": 4.08, "onset_above_band_gap_eV": 0.03, "onset_of_direct_absorption_at_10_per_μm_eV": 4.11, "direct_absorption_at_589_nm_per_μm": 0, "efficiency_of_an_ideal_solar_cell_0.5_μm_thick_by_direct_absorption_percent": 0.0}, "structure": {"cell": {"a": 8.759, "b": 9.207, "c": 10.373, "alpha": 67.97, "beta": 71.17, "gamma": 75.25}, "sites": [["N", "2i", 0.1128, 0.1392, 0.2035], ["N", "2i", 0.2571, 0.2291, 0.7436], ["H", "2i", 0.0384, 0.3182, 0.0334], ["H", "2i", 0.099, 0.4305, 0.6679], ["H", "2i", 0.216, 0.5014, 0.0152], ["H", "2i", 0.199, 0.9749, 0.3743], ["H", "2i", 0.2845, 0.6164, 0.6258], ["H", "2i", 0.2834, 0.5209, 0.3575], ["H", "2i", 0.3868, 0.1384, 0.3657], ["H", "2i", 0.3695, 0.7887, 0.223], ["H", "2i", 0.4173, 0.5516, 0.0974], ["H", "2i", 0.4298, 0.0407, 0.8146], ["H", "2i", 0.4308, 0.3522, 0.406], ["H", "2i", 0.4422, 0.6217, 0.8504], ["C", "2i", 0.1172, 0.284, 0.1054], ["C", "2i", 0.2171, 0.3848, 0.0953], ["C", "2i", 0.2081, 0.0912, 0.2945], ["C", "2i", 0.2171, 0.3868, 0.6925], ["C", "2i", 0.3187, 0.3351, 0.1885], ["C", "2i", 0.3122, 0.1844, 0.2896], ["C", "2i", 0.3218, 0.4897, 0.6683], ["C", "2i", 0.4028, 0.169, 0.7733], ["C", "2i", 0.4089, 0.4653, 0.3233], ["C", "2i", 0.4324, 0.4372, 0.1803], ["C", "2i", 0.4747, 0.4288, 0.6973], ["C", "2i", 0.4862, 0.7357, 0.2481], ["Bi", "2i", 0.0706, 0.0444, 0.7756], ["Cl", "2i", 0.0321, 0.7439, 0.4371], ["Cl", "2i", 0.182, 0.823, 0.0209], ["Cl", "2i", 0.3051, 0.9013, 0.6223]], "relaxed_in": "r²SCAN+rVV10", "starting_structure": "a measured one from the Crystallography Open Database"}, "ground_state": {"method": "r²SCAN+rVV10", "program": "dft", "energy_above_hull_meV_per_atom": 177, "magnetic_order": "none"}, "notes_on_the_results": {"notes": ["Every transition is moved up by 0.78 eV, which without the coupling would make the least direct gap 4.31 eV, as in HSE06. The coupling narrows r²SCAN's least direct gap by 0.23 eV, to 3.30 eV, which the shift makes 4.08 eV. It narrows r²SCAN's band gap by 0.26 eV, and the same change turns the 4.31 eV in HSE06 into 4.05 eV.", "All polarisations reach 1 per μm together, at 4.08 eV.", "Up to 11 eV, the mean ε₂, smoothed by 0.1 eV, has peaks of 1.9 at 4.3 eV, 6.0 at 6.2 eV and 2.8 at 7.6 eV.", "Without the coupling, by the same functional and shift, absorption would reach 1 per μm at 4.47 eV, which is 0.16 eV above its band gap of 4.31 eV; the spread between polarisations would be 0.64 eV; the index at 589 nm would be 1.88; the Abbe number would be 23.7; a film's efficiency would be 0.0%.", "HSE06's own gap with the coupling is 3.91 eV, where this spectrum takes 4.05."]}, "run_times": {"this_property": ["r²SCAN single point, 2 runs (60 atoms): 13 s (18 k-points) and 22 s (64 k-points) on 16 vCPUs (AMD EPYC).", "r²SCAN single point with band energies, 3 runs (60 atoms, 18 k-points): from 15 s (bands at 24 k-points) to 35 s (bands at 68 k-points) on 16 vCPUs (AMD EPYC), summing to 72 s.", "HSE06 single point with band energies (60 atoms, 8 k-points, bands at 4 k-points): 35 s on 32 vCPUs (AMD EPYC).", "r²SCAN+SOC single point with band energies (60 atoms, 18 k-points, with a search for the band edges over many further k-points): 39 s on 16 vCPUs (AMD EPYC).", "r²SCAN+SOC single point with independent-particle optics (60 atoms, 12 k-points, 96-point k-mesh for the optics, 326 empty bands): 2.1 h on 16 vCPUs (AMD EPYC).", "r²SCAN single point with independent-particle optics, 2 runs (60 atoms, 163 empty bands): 2.6 min (12 k-points, 96-point k-mesh for the optics) and 14 min (36 k-points, k·p interpolation between the k-points) on 16 vCPUs (AMD EPYC).", "Together these used 40 vCPU-hours."]}}